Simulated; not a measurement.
{"formula": "WN2", "space_group": "Fd-3m", "property": "infrared spectrum", "method": {"name": "r²SCAN, from the harmonic vibrations at Γ and the Born charges", "program": "dft", "known_error": "In our tests of r²SCAN on 200 measured infrared and Raman lines of 41 crystals, half of the frequencies were within 1.6% and nine in ten within 7%, soft ones worst, but no intensity was compared with a measurement."}, "notes": ["Only a few kinds of bond are examined in naming a mode's motion, so it may also stretch others.", "The lines are at their harmonic, transverse frequencies. Stability away from Γ wasn't calculated. Intensities are areas, averaged over directions and for a mole of the formula as it's written. A relative one has the largest as 100, and is null where symmetry forbids the line. Only the main shares of the kinetic energy are given.", "The values leave out spin–orbit coupling."], "caution": "The crystal's structure or ground state is in some doubt; see the notes after the results.", "structure": {"origin_choice": 2, "cell": {"a": 8.504}, "sites": [["W", "8a", 0.125, 0.125, 0.125], ["N", "16c", 0, 0, 0]], "relaxed_in": "r²SCAN", "starting_structure": "a calculated one from the Materials Project"}, "values": {"infrared_active_lines": 2, "strongest_line_cm-1": 648, "its_intensity_km_per_mol": 29085, "total_intensity_km_per_mol": 29118, "highest_polar_longitudinal_frequency_cm-1": 1076, "lines": [{"frequency_cm-1": 65, "symmetry": "T2u", "relative_intensity": null, "raman_active": false, "kinetic_energy": "N 100%"}, {"frequency_cm-1": 302, "symmetry": "T2g", "relative_intensity": null, "raman_active": true, "kinetic_energy": "W 100%"}, {"frequency_cm-1": 343, "symmetry": "T1u", "relative_intensity": 0, "raman_active": false, "kinetic_energy": "N 92%"}, {"frequency_cm-1": 369, "symmetry": "Eu", "relative_intensity": null, "raman_active": false, "kinetic_energy": "N 100%"}, {"frequency_cm-1": 648, "symmetry": "T1u", "relative_intensity": 100, "raman_active": false, "kinetic_energy": "N 95%", "motion": "stretches W–N"}, {"frequency_cm-1": 1252, "symmetry": "A2u", "relative_intensity": null, "raman_active": false, "kinetic_energy": "N 100%", "motion": "stretches W–N"}]}, "ground_state": {"method": "r²SCAN", "program": "dft", "energy_above_hull_meV_per_atom": 166, "magnetic_order": "none"}, "notes_on_the_results": {"notes": ["By symmetry, the optical modes are T2g, seen in Raman spectra alone; 2T1u, seen in infrared spectra alone; and A2u + Eu + T2u, seen in neither.", "The Born charges, as means over directions and each element's atoms, are 10.27 for W and −5.13 for N. A line's dipole needn't follow from the mean Born charges, since their principal values run from −14.01 to −0.70 for N. A flat surface's strongest phonon polariton, at which the permittivity is −1, lies at 1040 cm⁻¹.", "The remaining notes are on the crystal's structure and ground state.", "The crystal's relaxation moved far from the starting structure.", "The crystal's relaxation began in space group I-42d with 6 atoms in the primitive cell, and ended within 0.03 Å of the higher symmetry of space group Fd-3m.", "Another structure of this formula, one from the Materials Project in space group P6_3/mmc, lies 59 meV per atom below the crystal.", "At its size, the gap in r²SCAN is typically 20 to 40% too narrow, by our tests, and can be under half the real one."]}, "run_times": {"this_property": ["r²SCAN DFPT Γ-point phonons, permittivity and Born charges with their ground state (6 atoms, 5×5×5 k-mesh, 8×8×8 k-mesh for the density and further k-points of its own for the field's response): 36 s on 16 vCPUs (AMD EPYC)."]}}